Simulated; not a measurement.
{"formula": "WMo3Te2Se6", "space_group": "P-6m2", "property": "lattice thermal conductivity", "of": {"temperature_K": 600}, "method": {"name": "the phonons' Boltzmann equation with three-phonon, four-phonon and isotope scattering, and wave-like tunnelling between branches, on forces from r²SCAN+rVV10", "program": "The DFT code, phono3py 4.13 and FourPhonon 1.3, with our own scripts for the force constants", "known_error": "In our test of r²SCAN+rVV10 near 300 K on 14 crystals of layers or chains, and none of molecules, it was typically a factor of 1.4 from the measured value, and mostly too high."}, "notes": ["W and Mo are ordered here on sites with like surroundings, over which a real sample may mix them at random. The conductivity is the ordered model's. Scattering by disorder is left out, so the disordered alloy's may be several times lower, above all where it mixes unlike masses.", "The conductivity is a mean over directions, for the perfect lattice as it is at 0 K, whether or not that survives to this temperature.", "The force constants were fitted to the forces in 90 randomly displaced supercells, with Born charges found by perturbation theory with r²SCAN.", "Across weak bonds the value is the least sure: in three layered crystals, other random supercells moved it by 11 to 24%, and the ratio of the best direction to the worst by up to 37%.", "The strongest bonds set the cubic forces' share, which says little of a loosely held atom.", "The carriers' medians are weighted by the heat that each mode carries, and that of the free path needn't be the product of the other two. These medians follow whichever modes still carry the heat, so more scattering can raise them.", "The carriers' speed along a direction is only its part that way, and the figures that name no direction are of the mean.", "Branches are counted from the lowest at each wavevector.", "The phonons' mesh has 675 wavevectors, and a listed mode's share of the heat is that of all its equivalent wavevectors together. The modes nearest Γ also stand for the longer waves that the mesh misses, so their shares, and those of the lowest frequencies, depend on the mesh.", "The grains' walls are taken to scatter every phonon. The values by axis within one grain include tunnelling.", "An element's sites are numbered in the order in which the structure lists them.", "Wavevectors q are in the reciprocal axes of the conventional cell.", "The values leave out spin–orbit coupling.", "The remaining notes are on the crystal's structure and ground state.", "Without spin–orbit coupling, a narrow gap in r²SCAN+rVV10 of a compound of Sb, Te, Hg or Tl can be too wide as well as too narrow."], "caution": "Some of these results are doubtful; see the notes after them.", "values": {"conductivity_W_per_m_K": 14, "conductivity_by_axis_W_per_m_K": {"a": 20, "b": 20, "c": 0.49}, "isotopically_pure_conductivity_W_per_m_K": 14, "conductivity_in_100_nm_grains_W_per_m_K": 8.1, "conductivity_by_axis_within_one_100_nm_grain_W_per_m_K": {"a": 12, "b": 12, "c": 0.27}, "frequency_below_which_heat_is_carried_in_100_nm_grains_cm-1": {"50%": 76, "90%": 126}, "percent_of_heat_by_the_lowest_three_branches_in_100_nm_grains": 24, "lattice_thermal_diffusivity_mm2_per_s": 7.4, "isochoric_heat_capacity_MJ_per_m3_K": 1.86, "heat_carriers": {"median_free_path_nm": 57, "median_speed_km_per_s": 2.6, "median_lifetime_ps": 19, "percent_of_heat_capacity_that_carries_half_the_heat": 3.2}, "heat_carriers_along_the_best_direction": {"median_speed_km_per_s": 2.3, "median_lifetime_ps": 18, "percent_of_heat_capacity_that_carries_half_the_heat": 1.9}, "heat_carriers_along_the_worst_direction": {"median_speed_km_per_s": 1.3, "median_lifetime_ps": 52, "percent_of_heat_capacity_that_carries_half_the_heat": 0.09}, "frequency_below_which_heat_is_carried_cm-1": {"50%": 65, "90%": 117}, "percent_of_heat_by_frequency_cm-1": {"0 to 40": 24, "40 to 60": 18, "60 to 80": 23, "80 to 100": 16, "100 to 120": 12, "120 to 140": 4, "over 140": 4}, "percent_of_heat_by_branch": {"1": 7, "2": 8, "3": 8, "4": 7, "5": 6, "6": 7, "7 to 36": 57}, "modes_that_carry_the_most_heat": [{"branch": 8, "at": "q = (1/15, 0, 1/3)", "equivalent_wavevectors": 12, "frequency_cm-1": 37, "speed_km_per_s": 4.0, "lifetime_ps": 62, "percent_of_heat": 3.9}, {"branch": 8, "at": "q = (1/15, 0, 0)", "equivalent_wavevectors": 6, "frequency_cm-1": 37, "speed_km_per_s": 4.5, "lifetime_ps": 75, "percent_of_heat": 3.6}, {"branch": 10, "at": "q = (1/15, 0, 1/3)", "equivalent_wavevectors": 12, "frequency_cm-1": 39, "speed_km_per_s": 3.8, "lifetime_ps": 47, "percent_of_heat": 1.9}, {"branch": 11, "at": "q = (1/15, 0, 1/3)", "equivalent_wavevectors": 12, "frequency_cm-1": 43, "speed_km_per_s": 4.0, "lifetime_ps": 39, "percent_of_heat": 1.8}, {"branch": 9, "at": "q = (1/15, 1/15, 1/3)", "equivalent_wavevectors": 12, "frequency_cm-1": 60, "speed_km_per_s": 3.8, "lifetime_ps": 35, "percent_of_heat": 1.7}, {"branch": 12, "at": "q = (1/15, 0, 1/3)", "equivalent_wavevectors": 12, "frequency_cm-1": 44, "speed_km_per_s": 3.8, "lifetime_ps": 37, "percent_of_heat": 1.6}, {"branch": 9, "at": "q = (2/15, 0, 1/3)", "equivalent_wavevectors": 12, "frequency_cm-1": 68, "speed_km_per_s": 3.7, "lifetime_ps": 39, "percent_of_heat": 1.6}, {"branch": 9, "at": "q = (2/15, 1/15, 1/3)", "equivalent_wavevectors": 24, "frequency_cm-1": 84, "speed_km_per_s": 3.0, "lifetime_ps": 26, "percent_of_heat": 1.6}], "heat_capacity_weighted_anharmonic_linewidth_percent_of_frequency": 0.74, "cubic_forces_at_classical_thermal_displacements_percent_of_harmonic": 18, "four_phonon_percent_of_heat_carrying_phonons_scattering": 4, "tunnelling_percent_of_conductivity": 0}, "structure": {"cell": {"a": 3.358, "c": 26.789}, "sites": [["W", "1a", 0, 0, 0], ["Mo", "1b", 0, 0, 0.5], ["Mo", "2h", "1/3", "2/3", 0.2431], ["Te", "2h", "1/3", "2/3", 0.4303], ["Se", "2g", 0, 0, 0.1819], ["Se", "2g", 0, 0, 0.3043], ["Se", "2h", "1/3", "2/3", 0.0614]], "relaxed_in": "r²SCAN+rVV10", "starting_structure": "a calculated one from the Alexandria database"}, "ground_state": {"method": "r²SCAN+rVV10", "program": "dft", "energy_above_hull_meV_per_atom": 24, "magnetic_order": "none"}, "notes_on_the_results": {"notes": ["The conductivity would be 5% higher without four-phonon scattering, and 14% lower in the relaxation-time approximation.", "Our own correction for the longest sound waves, which phono3py's mesh samples poorly, gives 6% of the conductivity.", "By the fitted force constants, the lowest optical mode at Γ is 15 cm⁻¹, moving the atoms mostly perpendicular to c, with 31% of its kinetic energy on Te, 30% on W, 26% on Se (26% on Se3) and 12% on Mo (12% on Mo1); and the lowest mode of the waves that double the cell, at A, is 9 cm⁻¹, moving the atoms mostly perpendicular to c, with 42% of its kinetic energy on Te, 32% on Mo (16% on Mo2 and 16% on Mo1) and 26% on Se (13% on Se2 and 13% on Se1). Under 40 cm⁻¹ the fit can be off by tens of cm⁻¹, and can hide a weak instability. A mode can be low because its atoms are heavy, so these shares needn't show which atom is held most loosely.", "In its harmonic spectrum, by frozen waves, a mode at Γ or on the zone's boundary is too soft, beside the calculation's noise, to be sure of its frequency or that it's real.", "The remaining notes are on the crystal's structure and ground state.", "The crystal's relaxation began in space group P3m1 with 12 atoms in the primitive cell, and ended within 0.03 Å of the higher symmetry of space group P-6m2.", "Learned potentials relaxed some other structures of this formula and put them higher, and DFT didn't calculate them, so one may still be lower."]}, "run_times": {"this_property": ["Drawing of randomly displaced supercells: 2 s on 4 vCPUs (AMD EPYC).", "r²SCAN+rVV10 single point, 94 runs: from 8 s (36 atoms, 9 k-points) to 33 s (60 atoms, 12 k-points) on 16 vCPUs, summing to 28 min.", "r²SCAN DFPT permittivity and Born charges with their ground state (12 atoms, 242 k-points, further k-points of its own for the field's response): 53 s on 16 vCPUs (AMD EPYC).", "phono3py and FourPhonon, phonon Boltzmann transport with three-phonon scattering and randomly sampled four-phonon processes, after a fit of force constants to given forces (12 atoms, 675 three-phonon q-points): 3.3 min on 16 vCPUs (AMD EPYC).", "Together these used 8.5 vCPU-hours."]}}